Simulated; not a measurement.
{"material": "GaN/In₀.₁₂₅Al₀.₄₃₇₅Ga₀.₄₃₇₅N on GaN(0001)", "family": "junctions of wurtzite nitrides and oxides", "design": {"substrate": "GaN", "face": "0001", "first": "GaN", "second": "In0.125Al0.4375Ga0.4375N"}, "junction": "GaN/In₀.₁₂₅Al₀.₄₃₇₅Ga₀.₄₃₇₅N on GaN(0001)", "substrate": "GaN", "face": "0001", "method": "VASP. Each layer is strained to the substrate's lattice and relaxed in r²SCAN+rVV10. Its band edges are HSE06's, plus the shift that spin–orbit coupling gives the valence edge in r²SCAN. A superlattice of the two, relaxed in r²SCAN, lines them up. An alloy's conduction edge is the centre of its lowest unfolded valley.", "check_against_measurements": {"summary": "Against ten measured wurtzite junctions, all with GaN or ZnO as one side, changes in the barrier for holes were worse than predicting none. That comes from ScAlN on GaN, which missed a second-hand value (Jin et al., 2020, as quoted by Lonergan et al., 2026) by 0.79 eV. Our DFT code gives the same barrier within 0.01, and the cause is unchecked. Scandium was left out of these rules after that was seen. The other nine missed by 0.07 on average, where their measured barriers average only 0.11 and none is over 0.25, so they miss the bar too. Of four barriers for electrons, two came out at about half the measured value, and one at over twice it. Larger barriers are unchecked, and the gaps weren't scored.", "properties": {"barrier for electrons": {"bar": "missed, with only four measured junctions against the six needed, which were 0.18 eV off on barriers that average 0.33", "least_change_taken_as_resolved": "0.35 eV"}, "barrier for holes": {"bar": "missed, with an error in a change of 0.25 eV, or 0.09 without one junction with scandium, where predicting no change has 0.17 and the bar is half of that", "least_change_taken_as_resolved": "0.35 eV"}}, "failed": {"barrier for holes, counting one junction with scandium, which was then left out of the family": "an error in a change of 0.25 eV, against a bar of 0.09 and 0.17 for predicting no change"}}, "limits": "The atoms are at rest and the interfaces abrupt. Each layer is taken as coherent and uniform, whether or not it could be grown so. This method's gaps are mostly too small, by up to about 0.3 eV in cubic III–V compounds, 0.5 in cubic II–VI ones and 0.9 in ZnO, so it can close a narrow gap that is really open. On this polar face the layers' polarisation gives them fields. The barriers are the steps at the interfaces, without those. An alloy's small cell can split its top valence bands without any strain, which lifts its valence edge. The small cell also mixes the valleys, so the conduction edge can lie 0.3 eV above the cell's lowest level, and is then uncertain by about 0.1. The line-up is the mean over two cuts of the alloy's cell, of which the first is shown.", "definition": "A barrier is the step in energy that a carrier meets in passing from the first layer into the second, as the mean of the superlattice's two interfaces. For electrons it is the second layer's conduction edge less the first's, and for holes the first layer's valence edge less the second's.", "barriers_eV": {"HSE06": {"electrons": 0.113, "holes": 0.215}, "HSE06 with spin–orbit coupling": {"electrons": 0.113, "holes": 0.212}}, "alignment_as_calculated": "of type I, with both carriers in the first layer, though its smaller barrier is near enough to zero for the method's error to change the type", "fields_along_0001_in_the_superlattices_layers_MV_per_cm": [-0.3, 1.2], "first_layer": {"material": "GaN", "cell": "four atoms", "unstrained_a_by_Vegards_law_A": 3.182, "mean_strain_in_plane_percent": 0.0, "strain_along_growth_axis_percent": -0.0, "mean_tensile_stress_in_plane_GPa": 0.0, "mean_bond_lengths_A": {"Ga–N": 1.947}, "band_gap_eV": {"HSE06": 3.224, "HSE06 with spin–orbit coupling": 3.223}, "HSE06_valleys_above_conduction_edge_eV": {"Γ": [-0.0], "U": [2.18, 2.18, 2.18], "K": [3.11], "M": [3.15, 3.15, 3.15]}, "r2SCAN_splitting_of_top_two_valence_bands_eV": 0.004, "structure_before_relaxing": {"cell_A": [[3.182, 0.0, 0.0], [-1.591, 2.756, 0.0], [0.0, 0.0, 5.181]], "symbols": ["Ga", "N", "Ga", "N"], "positions_A": [[0.0, 1.837, 1.295], [0.0, 1.837, 3.238], [1.591, 0.919, 3.886], [1.591, 0.919, 0.648]]}, "structure_after_relaxing": {"cell_A": [[3.182, 0.0, 0.0], [-1.591, 2.756, 0.0], [0.0, 0.0, 5.181]], "symbols": ["Ga", "N", "Ga", "N"], "positions_A": [[0.0, 1.837, 1.291], [0.0, 1.837, 3.243], [1.591, 0.919, 3.881], [1.591, 0.919, 0.652]]}}, "second_layer": {"material": "In0.125Al0.4375Ga0.4375N", "cell": "one special quasirandom structure of 32 atoms", "unstrained_a_by_Vegards_law_A": 3.192, "mean_strain_in_plane_percent": -0.31, "strain_along_growth_axis_percent": 0.36, "mean_tensile_stress_in_plane_GPa": -1.1, "mean_bond_lengths_A": {"Al–N": 1.901, "Ga–N": 1.953, "In–N": 2.096}, "band_gap_eV": {"HSE06": 3.553, "HSE06 with spin–orbit coupling": 3.548}, "HSE06_valleys_above_conduction_edge_eV": {"Γ": [0.0], "U": [1.9, 1.91, 1.92], "K": [2.51], "M": [2.79, 2.77, 2.76]}, "r2SCAN_splitting_of_top_two_valence_bands_by_strain_and_the_cells_low_symmetry_eV": 0.024, "structure_before_relaxing": {"cell_A": [[6.364, 0.0, 0.0], [-3.182, 5.511, 0.0], [0.0, 0.0, 10.329]], "symbols": ["Al", "N", "In", "N", "Ga", "N", "Al", "N", "In", "N", "Al", "N", "Ga", "N", "Ga", "N", "Al", "N", "Ga", "N", "Ga", "N", "Al", "N", "Ga", "N", "Ga", "N", "Al", "N", "Al", "N"], "positions_A": [[0.0, 1.837, 1.291], [0.0, 1.837, 3.228], [1.591, 0.919, 3.874], [1.591, 0.919, 0.646], [0.0, 1.837, 6.456], [0.0, 1.837, 8.393], [1.591, 0.919, 9.038], [1.591, 0.919, 5.81], [-1.591, 4.593, 1.291], [-1.591, 4.593, 3.228], [0.0, 3.674, 3.874], [0.0, 3.674, 0.646], [-1.591, 4.593, 6.456], [-1.591, 4.593, 8.393], [0.0, 3.674, 9.038], [0.0, 3.674, 5.81], [3.182, 1.837, 1.291], [3.182, 1.837, 3.228], [4.773, 0.919, 3.874], [4.773, 0.919, 0.646], [3.182, 1.837, 6.456], [3.182, 1.837, 8.393], [4.773, 0.919, 9.038], [4.773, 0.919, 5.81], [1.591, 4.593, 1.291], [1.591, 4.593, 3.228], [3.182, 3.674, 3.874], [3.182, 3.674, 0.646], [1.591, 4.593, 6.456], [1.591, 4.593, 8.393], [3.182, 3.674, 9.038], [3.182, 3.674, 5.81]]}, "structure_after_relaxing": {"cell_A": [[6.364, 0.0, 0.0], [-3.182, 5.511, 0.0], [0.0, 0.0, 10.347]], "symbols": ["Al", "N", "In", "N", "Ga", "N", "Al", "N", "In", "N", "Al", "N", "Ga", "N", "Ga", "N", "Al", "N", "Ga", "N", "Ga", "N", "Al", "N", "Ga", "N", "Ga", "N", "Al", "N", "Al", "N"], "positions_A": [[-0.006, 1.848, 1.227], [-0.09, 1.94, 3.129], [1.596, 0.965, 3.911], [1.584, 1.059, 0.587], [-0.022, 1.835, 6.518], [-0.018, 1.797, 8.459], [1.588, 0.939, 9.034], [1.598, 0.918, 6.018], [-1.603, 4.58, 1.27], [-1.559, 4.471, 3.38], [0.006, 3.655, 3.902], [0.101, 3.591, 0.593], [-1.583, 4.564, 6.512], [-1.624, 4.606, 8.485], [0.026, 3.674, 9.022], [0.046, 3.674, 5.826], [3.182, 1.852, 1.196], [3.278, 1.903, 3.089], [4.773, 0.938, 3.834], [4.775, 0.946, 0.617], [3.21, 1.832, 6.537], [3.199, 1.834, 8.487], [4.774, 0.91, 9.056], [4.773, 0.88, 5.82], [1.592, 4.586, 1.274], [1.556, 4.57, 3.256], [3.173, 3.654, 3.91], [3.072, 3.595, 0.536], [1.59, 4.594, 6.463], [1.625, 4.629, 8.367], [3.156, 3.672, 9.014], [3.145, 3.673, 5.879]]}}, "superlattice_before_relaxing": {"cell_A": [[6.364, 0.0, 0.0], [-3.182, 5.511, 0.0], [0.0, 0.0, 31.064]], "symbols": ["Ga", "N", "Ga", "N", "Ga", "N", "Ga", "N", "Ga", "N", "Ga", "N", "Ga", "N", "Ga", "N", "Ga", "N", "Ga", "N", "Ga", "N", "Ga", "N", "Ga", "N", "Ga", "N", "Ga", "N", "Ga", "N", "Ga", "N", "Ga", "N", "Ga", "N", "Ga", "N", "Ga", "N", "Ga", "N", "Ga", "N", "Ga", "N", "Al", "N", "In", "N", "Ga", "N", "Al", "N", "In", "N", "Al", "N", "Ga", "N", "Ga", "N", "Al", "N", "Ga", "N", "Ga", "N", "Al", "N", "Ga", "N", "Ga", "N", "Al", "N", "Al", "N", "Al", "N", "In", "N", "In", "N", "Al", "N", "Al", "N", "Ga", "N", "Ga", "N", "Ga", "N"], "positions_A": [[0.0, 1.837, 1.291], [-0.0, 1.837, 3.243], [1.591, 0.919, 3.881], [1.591, 0.919, 0.652], [0.0, 1.837, 6.471], [-0.0, 1.837, 8.423], [1.591, 0.919, 9.062], [1.591, 0.919, 5.833], [0.0, 1.837, 11.652], [-0.0, 1.837, 13.604], [1.591, 0.919, 14.243], [1.591, 0.919, 11.014], [-1.591, 4.593, 1.291], [-1.591, 4.593, 3.243], [-0.0, 3.674, 3.881], [0.0, 3.674, 0.652], [-1.591, 4.593, 6.471], [-1.591, 4.593, 8.423], [-0.0, 3.674, 9.062], [0.0, 3.674, 5.833], [-1.591, 4.593, 11.652], [-1.591, 4.593, 13.604], [-0.0, 3.674, 14.243], [0.0, 3.674, 11.014], [3.182, 1.837, 1.291], [3.182, 1.837, 3.243], [4.773, 0.919, 3.881], [4.773, 0.919, 0.652], [3.182, 1.837, 6.471], [3.182, 1.837, 8.423], [4.773, 0.919, 9.062], [4.773, 0.919, 5.833], [3.182, 1.837, 11.652], [3.182, 1.837, 13.604], [4.773, 0.919, 14.243], [4.773, 0.919, 11.014], [1.591, 4.593, 1.291], [1.591, 4.593, 3.243], [3.182, 3.674, 3.881], [3.182, 3.674, 0.652], [1.591, 4.593, 6.471], [1.591, 4.593, 8.423], [3.182, 3.674, 9.062], [3.182, 3.674, 5.833], [1.591, 4.593, 11.652], [1.591, 4.593, 13.604], [3.182, 3.674, 14.243], [3.182, 3.674, 11.014], [-0.006, 1.848, 16.769], [-0.09, 1.94, 18.672], [1.596, 0.965, 19.454], [1.584, 1.059, 16.129], [-0.022, 1.835, 22.06], [-0.018, 1.797, 24.002], [1.588, 0.939, 24.577], [1.598, 0.918, 21.561], [-1.603, 4.58, 16.812], [-1.559, 4.471, 18.922], [0.006, 3.655, 19.445], [0.101, 3.591, 16.136], [-1.583, 4.564, 22.055], [-1.624, 4.606, 24.028], [0.026, 3.674, 24.565], [0.046, 3.674, 21.368], [3.182, 1.852, 16.738], [3.278, 1.903, 18.632], [4.773, 0.938, 19.377], [4.775, 0.946, 16.16], [3.21, 1.832, 22.08], [3.199, 1.834, 24.03], [4.774, 0.91, 24.598], [4.773, 0.88, 21.362], [1.592, 4.586, 16.816], [1.556, 4.57, 18.799], [3.173, 3.654, 19.453], [3.072, 3.595, 16.079], [1.59, 4.594, 22.006], [1.625, 4.629, 23.909], [3.156, 3.672, 24.557], [3.145, 3.673, 21.422], [-0.006, 1.848, 27.117], [-0.09, 1.94, 29.019], [1.596, 0.965, 29.801], [1.584, 1.059, 26.477], [-1.603, 4.58, 27.16], [-1.559, 4.471, 29.27], [0.006, 3.655, 29.792], [0.101, 3.591, 26.483], [3.182, 1.852, 27.086], [3.278, 1.903, 28.979], [4.773, 0.938, 29.724], [4.775, 0.946, 26.507], [1.592, 4.586, 27.164], [1.556, 4.57, 29.146], [3.173, 3.654, 29.8], [3.072, 3.595, 26.426]]}, "superlattice_after_relaxing": {"cell_A": [[6.364, 0.0, 0.0], [-3.182, 5.511, 0.0], [0.0, 0.0, 31.064]], "symbols": ["Ga", "N", "Ga", "N", "Ga", "N", "Ga", "N", "Ga", "N", "Ga", "N", "Ga", "N", "Ga", "N", "Ga", "N", "Ga", "N", "Ga", "N", "Ga", "N", "Ga", "N", "Ga", "N", "Ga", "N", "Ga", "N", "Ga", "N", "Ga", "N", "Ga", "N", "Ga", "N", "Ga", "N", "Ga", "N", "Ga", "N", "Ga", "N", "Al", "N", "In", "N", "Ga", "N", "Al", "N", "In", "N", "Al", "N", "Ga", "N", "Ga", "N", "Al", "N", "Ga", "N", "Ga", "N", "Al", "N", "Ga", "N", "Ga", "N", "Al", "N", "Al", "N", "Al", "N", "In", "N", "In", "N", "Al", "N", "Al", "N", "Ga", "N", "Ga", "N", "Ga", "N"], "positions_A": [[-0.016, 1.835, 1.325], [-0.01, 1.832, 3.268], [1.591, 0.903, 3.872], [1.596, 0.911, 0.82], [0.003, 1.832, 6.469], [0.0, 1.838, 8.42], [1.59, 0.918, 9.054], [1.59, 0.912, 5.829], [-0.005, 1.839, 11.632], [-0.008, 1.838, 13.576], [1.586, 0.95, 14.235], [1.589, 0.922, 11.004], [-1.579, 4.553, 1.295], [-1.587, 4.569, 3.25], [0.003, 3.667, 3.893], [0.015, 3.645, 0.597], [-1.592, 4.589, 6.469], [-1.593, 4.593, 8.419], [-0.004, 3.675, 9.057], [0.002, 3.671, 5.84], [-1.594, 4.602, 11.652], [-1.595, 4.608, 13.616], [0.015, 3.674, 14.201], [-0.006, 3.681, 11.009], [3.205, 1.828, 1.338], [3.195, 1.829, 3.277], [4.775, 0.903, 3.901], [4.775, 0.914, 0.617], [3.179, 1.832, 6.467], [3.179, 1.839, 8.418], [4.771, 0.921, 9.048], [4.773, 0.91, 5.846], [3.182, 1.839, 11.635], [3.183, 1.839, 13.581], [4.771, 0.927, 14.237], [4.77, 0.926, 10.993], [1.587, 4.582, 1.274], [1.59, 4.585, 3.234], [3.181, 3.669, 3.888], [3.176, 3.648, 0.656], [1.591, 4.586, 6.478], [1.589, 4.591, 8.426], [3.182, 3.675, 9.057], [3.18, 3.672, 5.837], [1.589, 4.605, 11.628], [1.588, 4.614, 13.571], [3.159, 3.677, 14.205], [3.183, 3.68, 11.009], [-0.009, 1.86, 16.798], [-0.094, 1.95, 18.693], [1.591, 0.968, 19.465], [1.585, 1.068, 16.194], [-0.021, 1.837, 22.064], [-0.017, 1.799, 23.999], [1.59, 0.942, 24.568], [1.598, 0.92, 21.568], [-1.592, 4.58, 16.836], [-1.558, 4.475, 18.943], [0.005, 3.661, 19.465], [0.096, 3.589, 16.124], [-1.584, 4.566, 22.058], [-1.624, 4.608, 24.025], [0.028, 3.676, 24.558], [0.047, 3.678, 21.38], [3.185, 1.856, 16.783], [3.278, 1.907, 18.664], [4.773, 0.939, 19.396], [4.773, 0.957, 16.209], [3.211, 1.834, 22.083], [3.2, 1.836, 24.026], [4.775, 0.912, 24.592], [4.774, 0.881, 21.372], [1.583, 4.586, 16.824], [1.55, 4.573, 18.808], [3.169, 3.661, 19.465], [3.078, 3.593, 16.133], [1.591, 4.596, 22.013], [1.627, 4.631, 23.908], [3.157, 3.674, 24.552], [3.144, 3.677, 21.429], [-0.004, 1.848, 27.096], [-0.088, 1.937, 28.99], [1.596, 0.966, 29.779], [1.586, 1.064, 26.46], [-1.6, 4.586, 27.136], [-1.557, 4.475, 29.238], [0.005, 3.652, 29.753], [0.103, 3.593, 26.47], [3.184, 1.853, 27.069], [3.279, 1.9, 28.955], [4.776, 0.939, 29.701], [4.776, 0.947, 26.492], [1.594, 4.589, 27.147], [1.557, 4.572, 29.124], [3.176, 3.653, 29.763], [3.074, 3.596, 26.414]]}, "run_times": ["r²SCAN+rVV10 relaxation of a strained layer in VASP, 2 runs (4 to 32 atoms): 84 to 1,102 s each on 16 vCPUs (AMD EPYC, Intel Xeon).", "r²SCAN and HSE06 levels of a strained layer in VASP, 2 runs (4 to 32 atoms): 319 to 1,476 s each on 16 vCPUs (AMD EPYC).", "r²SCAN levels of a strained layer, without and with spin–orbit coupling, in VASP, 2 runs (4 to 32 atoms): 88 to 1,299 s each on 16 vCPUs (AMD EPYC, Intel Xeon).", "r²SCAN relaxation of the superlattice in VASP, 2 runs (96 atoms): 2,320 to 3,618 s each on 60 vCPUs (Intel Xeon)."]}